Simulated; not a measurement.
{"formula": "La", "space_group": "P6_3/mmc", "property": "relaxed structure and ground state", "method": {"name": "BLYP", "program": "dft", "in_general": "The crystal is relaxed with density functional theory in a plane-wave PAW code, using BLYP, a GGA functional, with spin. DFT starts from a learned potential's guess (PET-MAD or PET-OMat) where that lies near the starting structure, and from the starting structure too where the guess goes far. A few collinear magnetic orders are tried wherever a moment survives, and the relaxation keeps the starting symmetry unless such an order lowers it. All this is at 0 K, for perfectly ordered crystals, without zero-point energy, spin–orbit coupling, a Hubbard U or long-range dispersion forces."}, "notes": ["Formation energy: 0.000 eV per atom, from double hcp La (space group P6_3/mmc)."], "values": {"volume_Å3_per_atom": 39.95, "density_g_per_cm3": 5.77, "formation_energy_eV_per_atom": 0.0, "band_gap_eV": 0.0, "magnetic_order": "none"}, "structure": {"cell": {"a": 3.859, "c": 12.392}, "sites": [["La", "2a", 0, 0, 0], ["La", "2c", "1/3", "2/3", 0.25]], "relaxed_in": "BLYP", "starting_structure": "a measured one from the Crystallography Open Database", "before_relaxation": {"space_group": "P6_3/mmc", "cell": {"a": 3.77, "c": 12.159}, "sites": [["La", "2a", 0, 0, 0], ["La", "2c", "1/3", "2/3", 0.25]]}}, "measured": ["Measured at an unlisted temperature: a = 3.770 Å and c = 12.159 Å (Wyckoff, Crystal Structures, volume 1, 1963; COD 9008525). The relaxed volume is 6.8% larger."], "notes_on_the_results": {"notes": ["Relaxed La: space group P6_3/mmc, 4 atoms in the primitive cell, 39.95 Å³ per atom, 5.77 g/cm³", "Neighbours: La1 has 12 La (6 at 3.82 and 6 at 3.86 Å) [cuboctahedron]. La2 has 12 La (6 at 3.82 and 6 at 3.86 Å) [anticuboctahedron].", "Magnetism: no moments. No lower state came from starting with parallel spins.", "Band gap (BLYP): none, so it is a metal. The density of states at the Fermi level, averaged over about 0.1 eV, is 1.97 per eV per atom."]}, "run_times": {"this_calculation": ["BLYP single point, 3 runs (4 atoms): from 2 s (243 k-points, light settings) to 5 s (243 k-points, spin-polarised, light settings) on 4 vCPUs (AMD EPYC), summing to 10 s.", "BLYP relaxation, 2 runs (4 atoms): 12 s (400 k-points, 6 steps) and 24 s (1,734 k-points, 4 steps) on 4 vCPUs (AMD EPYC).", "BLYP single point with band energies (4 atoms, 400 k-points, bands at 152 k-points): 7 s on 4 vCPUs (AMD EPYC).", "Together these used 3.5 vCPU-minutes."]}}